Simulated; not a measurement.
{"formula": "In2S3", "space_group": "Cmc2_1", "property": "quasiparticle band gap", "method": {"name": "G₀W₀ from r²SCAN, without phonons or spin–orbit coupling, but for the values that name the coupling", "program": "dft", "known_error": "In our tests on 16 semiconductors with heavy atoms, none an oxide, G₀W₀ from r²SCAN missed the measured band gap by 0.2 eV on average without spin–orbit coupling, and by 0.13 with it."}, "notes": ["For the gap with spin–orbit coupling, each band edge is moved as the coupling moves it in r²SCAN.", "The DFT code gives the quasiparticle levels, and our own scripts extrapolate them in plane waves and k-points and interpolate them onto a denser mesh of k-points.", "Coordinates of k are in the reciprocal axes of the conventional cell."], "structure": {"cell": {"a": 3.947, "b": 18.92, "c": 6.377}, "sites": [["In", "4a", 0, 0.1125, 0], ["In", "4a", 0, 0.3326, 0.0503], ["S", "4a", 0, 0.1019, 0.3769], ["S", "4a", 0, 0.2262, 0.7887], ["S", "4a", 0, 0.4382, 0.3229]], "relaxed_in": "r²SCAN+rVV10", "starting_structure": "a calculated one from the Alexandria database"}, "values": {"band_gap_eV": 2.41, "gap_type": "indirect", "valence_top_at": "near k = (0.19, 0.58, 0.03)", "conduction_bottom_at": "Γ", "least_direct_gap_eV": 2.53, "least_direct_gap_at": "Γ", "numerical_error_eV": 0.06, "quasiparticle_weight_at_valence_top": 0.76, "quasiparticle_weight_at_conduction_bottom": 0.8, "gap_between_the_same_states_in_r²SCAN_eV": 1.75, "gap_between_the_same_states_with_bare_exchange_eV": 7.9, "band_gap_with_spin_orbit_eV": 2.41, "least_direct_gap_with_spin_orbit_eV": 2.52}, "measured": ["Measured on In2S3 (I41/amd): band gap 2.12 eV (powder, optical characterisation).", "Measured on In2S3 (beta, tetragonal, I41/amd): band gap 2.0 eV (single crystal, optical absorption).", "Measured on In2S3 (β, I41/amd): band gap 2.0 eV.", "Measured on In2S3 (β, tetragonal, spinel type, I41/amd): smallest direct gap 2.03 eV.", "Measured on In2S3 (β, I41/amd): smallest direct gap 2.03 eV (300 K, optical).", "Measured on In2S3 (β, I41/amd): smallest direct gap 2.0 eV (300 K, optical)."], "ground_state": {"method": "r²SCAN+rVV10", "program": "dft", "energy_above_hull_meV_per_atom": 20, "band_gap_eV": 1.72, "magnetic_order": "none"}, "notes_on_the_results": {"notes": ["G₀W₀ starts from r²SCAN without rVV10, whose gap on this structure is 1.75 eV.", "On 36 k-points, with the screening and the empty bands cut off at 100 eV, G₀W₀'s gap is an unconverged 2.36 eV. Extrapolating the mesh, from 20 and 36 points, changes that by +0.01 eV. Extrapolating the basis, by runs with harder PAW files and cutoffs of up to 260 eV on a coarser mesh, and by a remainder that is fitted to higher cutoffs in small cells, changes it by +0.04 eV. An edge lies between the mesh's points, where the correction is interpolated. The numerical error is about ±0.06 eV, mostly from the basis.", "Spin–orbit coupling changes r²SCAN's gap by under 0.02 eV.", "The remaining notes are on the crystal's structure and ground state.", "The crystal lies 20 meV per atom above another structure of this formula, a measured one (COD 4000813) in space group I4_1/amd."]}, "run_times": {"this_property": ["G₀W₀@r²SCAN quasiparticle energies with their ground state, 4 runs (10 atoms): from 43 s (6 k-points, 585 bands, 100 eV screening cutoff) to 2.6 min (6 k-points, 1,206 bands, 165 eV screening cutoff) on 4 vCPUs (Intel Xeon), summing to 6.3 min.", "G₀W₀@r²SCAN quasiparticle energies with their ground state, 2 runs (10 atoms): 49 s (36 k-points, 585 bands, 100 eV screening cutoff) and 5.0 min (6 k-points, 2,327 bands, 260 eV screening cutoff) on 16 vCPUs (Intel Xeon).", "r²SCAN+rVV10 single point with band energies, 2 runs (10 atoms, 36 k-points): 9 s (bands at 2 k-points) and 12 s (bands at 17 k-points) on 4 vCPUs (Intel Xeon).", "r²SCAN single point, 2 runs (10 atoms): 7 s (36 k-points) and 15 s (200 k-points) on 4 vCPUs (AMD EPYC).", "r²SCAN single point with band energies, 2 runs (10 atoms, 36 k-points): 11 s (bands at 25 k-points) and 14 s (bands at 63 k-points) on 4 vCPUs (AMD EPYC).", "r²SCAN+SOC single point with band energies (10 atoms, 36 k-points, with a search for the band edges over many further k-points): 26 s on 16 vCPUs (Intel Xeon).", "r²SCAN single point with band energies (10 atoms, 36 k-points, bands at 2 k-points): 8 s on 4 vCPUs (Intel Xeon).", "Together these used 2.2 vCPU-hours."]}}